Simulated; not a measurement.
{"formula": "Sr2La2Cr3MoO12", "space_group": "C2/m", "property": "electronic permittivity and Born charges", "method": {"name": "HSE06 perturbation theory, with the ions held, on the structure from r²SCAN+U (U = 1 eV on Cr and 2.7 eV on Mo), in its magnetic order", "program": "dft", "known_error": "In our tests of HSE06 on 15 magnetic insulators, beside four in which it gave no value or didn't finish, the electronic permittivity was typically 6% from the measured one, and no crystal's mean error was much over 10%, except in two compounds of Eu, whose values were 20 and 51% too high, but no tested crystal had a moment on a 4d or 5d metal."}, "notes": ["The indices and the reflectance, at normal incidence, hold well below the gap and above the vibrations, and the polarisability is by Clausius and Mossotti's relation. A single permittivity is a mean over directions, and the single index and the reflectance follow from the mean electronic permittivity. The principal indices are listed lowest first, and the birefringence is their spread.", "Tensors have x along a and y in the plane of a and b, and a Born tensor is that of the atom at its site's listed position, with a row for each direction of the field. An element's sites are numbered in the structure's order.", "The structure's stability wasn't tested in HSE06.", "The remaining notes are on the crystal's structure and ground state.", "The gap in r²SCAN+U may be too narrow, but a U on Mo or W can also open a gap in a crystal that is really a metal.", "r²SCAN+U can choose the wrong magnetic order, or give one to a crystal that really has none."], "caution": "Some of these results are doubtful; see the notes after them.", "values": {"electronic_permittivity": 5.06, "refractive_index": 2.25, "principal_refractive_indices": [2.221, 2.251, 2.278], "birefringence": 0.057, "reflectance_below_the_gap": 0.148, "electronic_polarisability_Å3_per_formula_unit": 32.7, "electronic_permittivity_tensor": [[5.07, 0, 0.01], [0, 4.93, 0], [0.01, 0, 5.19]], "born_charges_e": [{"site": "Sr", "mean": 2.59, "tensor": [[2.62, 0, 0.13], [0, 2.7, 0], [-0.02, 0, 2.45]]}, {"site": "La", "mean": 4.27, "tensor": [[4.25, 0, 0.11], [0, 3.97, 0], [0.16, 0, 4.6]]}, {"site": "Cr1", "mean": 3.57, "tensor": [[3.52, 0, 0.03], [0, 3.83, 0], [-0.06, 0, 3.36]]}, {"site": "Cr2", "mean": 3.83, "tensor": [[3.88, 0, -0.01], [0, 3.75, 0], [0.24, 0, 3.84]]}, {"site": "Mo", "mean": 6.9, "tensor": [[7.39, 0, 0.02], [0, 5.92, 0], [-0.73, 0, 7.39]]}, {"site": "O1", "mean": -2.64, "tensor": [[-3.16, 0, 0.62], [0, -2.01, 0], [0.57, 0, -2.74]]}, {"site": "O2", "mean": -2.72, "tensor": [[-4.01, 0, 1.23], [0, -1.56, 0], [1.45, 0, -2.58]]}, {"site": "O3", "mean": -2.61, "tensor": [[-2.42, -0.3, -0.39], [-0.32, -2.87, -0.68], [-0.47, -0.71, -2.53]]}, {"site": "O4", "mean": -2.68, "tensor": [[-2.09, 0.86, -0.66], [0.79, -2.99, 1.23], [-0.53, 1.05, -2.95]]}]}, "structure": {"cell": {"a": 9.51, "b": 5.531, "c": 9.539, "beta": 108.16}, "sites": [["Sr", "4i", 0.1213, 0, 0.3649], ["La", "4i", 0.3765, 0, 0.1199], ["Cr", "2a", 0, 0, 0], ["Cr", "4i", 0.2516, 0, 0.7529], ["Mo", "2d", 0, 0.5, 0.5], ["O", "4i", 0.1584, 0, 0.9074], ["O", "4i", 0.352, 0, 0.5952], ["O", "8j", 0.1059, 0.2566, 0.1371], ["O", "8j", 0.1128, 0.2545, 0.6454]], "relaxed_in": "r²SCAN+U (U = 1 eV on Cr and 2.7 eV on Mo)", "starting_structure": "a calculated one from the Materials Project"}, "ground_state": {"method": "r²SCAN+U", "program": "dft", "energy_above_hull_meV_per_atom": 6, "magnetic_order": "ferrimagnetic"}, "notes_on_the_results": {"notes": ["Where the gap without exact exchange is narrow or closed, as it is here, HSE06's electronic permittivity can be far off."]}, "run_times": {"this_property": ["HSE06 single point (20 atoms, 32 k-points, spin-polarised): 4.8 min on 16 vCPUs (Intel Xeon).", "HSE06 DFPT permittivity and Born charges with their ground state (20 atoms, 32 k-points, further k-points of its own for the field's response, spin-polarised): 10 min on 32 vCPUs (Intel Xeon).", "Together these used 6.7 vCPU-hours."]}}